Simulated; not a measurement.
{"formula": "WSiO5", "space_group": "C2/c", "property": "refractive index and optical absorption", "method": {"name": "r²SCAN by independent particles, moved to HSE06's gap, without excitons, local fields, phonons or spin–orbit coupling", "program": "dft", "known_error": "In our tests on 54 crystals with direct gaps over 1.2 eV, it missed the refractive index measured below the gap by 3% on average, while Abbe numbers were about a quarter too high, and absorption near the edge was often only half the measured."}, "notes": ["If p, d or f levels of W form a band edge, spin–orbit coupling mixes them, which can brighten a weak or forbidden transition, though not one that parity forbids, and can shrink the spread between polarisations.", "The onsets share the error of HSE06's gap. In our tests on 25 oxides of early transition metals to which it gave 2 to 4 eV, HSE06 missed the measured gap, mostly an edge of absorption, by 0.4 eV on average, and was usually too wide.", "Coordinates of k are in the reciprocal axes of the conventional cell.", "The remaining notes are on the crystal's structure and ground state.", "The gap in r²SCAN is typically 20 to 30% too narrow, by our tests."], "caution": "Some of these results are doubtful; see the notes after them.", "structure": {"cell": {"a": 7.431, "b": 7.416, "c": 7.341, "beta": 119.51}, "sites": [["W", "4a", 0, 0, 0], ["Si", "4e", 0, 0.3775, 0.25], ["O", "4e", 0, 0.9345, 0.25], ["O", "8f", -0.001, 0.2457, 0.072], ["O", "8f", 0.2054, 0.5005, 0.3517]], "relaxed_in": "r²SCAN", "starting_structure": "a calculated one from the Alexandria database"}, "values": {"refractive_index_at_long_wavelengths": 2.08, "electronic_permittivity": 4.33, "refractive_index_at_589_nm": 2.16, "refractive_index_at_589_nm_by_polarisation": {"perpendicular to the bc plane": 2.1, "along b": 2.1, "along c": 2.29}, "birefringence_at_long_wavelengths": 0.158, "birefringence_at_589_nm": 0.186, "abbe_number": 18, "onset_of_direct_absorption_at_1_per_μm_eV": 4.28, "onset_above_band_gap_eV": 0.42, "onset_of_direct_absorption_at_10_per_μm_eV": 4.52, "direct_absorption_at_589_nm_per_μm": 0, "efficiency_of_an_ideal_solar_cell_0.5_μm_thick_by_direct_absorption_percent": 0.0}, "ground_state": {"method": "r²SCAN", "program": "dft", "energy_above_hull_meV_per_atom": 62, "magnetic_order": "none"}, "notes_on_the_results": {"notes": ["Every transition is moved up by 0.96 eV, which makes the least direct gap 3.86 eV, as in HSE06. That is also its band gap.", "The transition across r²SCAN's least direct gap, at the zone-boundary point k = (0.5, 0.5, 0), is forbidden or nearly so: its Kane energy 2|p|²/m is under 0.01 eV. The first transition at that point whose mean Kane energy is 1 eV or more lies 0.63 eV higher.", "Direct absorption that is under 1 per μm, but can still matter in a thick piece, begins at the least direct gap of 3.86 eV.", "Some polarisation reaches 1 per μm at 4.26 eV, and at 4.36 eV all of them do, a spread of 0.10 eV.", "Up to 11 eV, the mean ε₂, smoothed, has a peak of 13 at 5.2 eV.", "Spin–orbit coupling, which is left out, narrows the least direct gap by 0.06 eV, and may move the onsets by as much."]}, "run_times": {"this_property": ["HSE06 single point with band energies (14 atoms, 54 k-points, bands at 2 k-points): 25 s on 16 vCPUs (AMD EPYC).", "r²SCAN single point with independent-particle optics, 2 runs (14 atoms, 128 k-points): 22 s (1 k-point for the optics, 32 empty bands) and 10 min (50 empty bands) on 4 vCPUs (AMD EPYC).", "Together these used 49 vCPU-minutes."]}}